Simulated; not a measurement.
{"formula": "V2GeC", "space_group": "P6_3/mmc", "property": "relaxed structure and ground state", "method": {"name": "BEEF-vdW", "program": "VASP 6.6.1", "in_general": "The crystal is relaxed with density functional theory in VASP, a plane-wave PAW code, using BEEF-vdW, a nonlocal van der Waals functional that was trained on molecules, solids and surfaces, with spin. DFT starts from a learned potential's guess (PET-MAD or PET-OMat) where that lies near the starting structure, and from the starting structure too where the guess goes far. A few collinear magnetic orders are tried wherever a moment survives, and the relaxation keeps the starting symmetry unless such an order lowers it. All this is at 0 K, for perfectly ordered crystals, without zero-point energy, spin–orbit coupling or a Hubbard U. VASP gives the energies, forces and stresses, and our own optimiser moves the atoms and the cell, with the stress corrected for the finite cutoff."}, "structure": {"cell": {"a": 3.006, "c": 12.228}, "sites": [["V", "4f", "1/3", "2/3", 0.5877], ["Ge", "2c", "1/3", "2/3", 0.25], ["C", "2a", 0, 0, 0]], "relaxed_in": "BEEF-vdW", "starting_structure": "a calculated one from the Materials Project", "before_relaxation": {"space_group": "P6_3/mmc", "cell": {"a": 3.005, "c": 12.024}, "sites": [["V", "4f", "1/3", "2/3", 0.5892], ["Ge", "2c", "1/3", "2/3", 0.25], ["C", "2a", 0, 0, 0]]}}, "values": {"volume_Å3_per_atom": 11.96, "density_g_per_cm3": 6.47, "formation_energy_eV_per_atom": -0.45, "band_gap_eV": 0.0, "magnetic_order": "none"}, "notes_on_the_results": {"notes": ["Relaxed V₂GeC: space group P6_3/mmc, 8 atoms in the primitive cell, 11.96 Å³ per atom, 6.47 g/cm³", "Neighbours: V has 3 C at 2.04 Å, 3 Ge at 2.64 Å and 9 V (3 at 2.76 and 6 at 3.01 Å). Ge has 6 V at 2.64 Å and 6 Ge at 3.01 Å [anticuboctahedron]. C has 6 V at 2.04 Å [CV₆ octahedron, angles 85 to 95°].", "Formation energy: −0.450 eV per atom, from bcc V (space group Im-3m), Ge (space group Fd-3m) and graphite (space group P6_3/mmc).", "Magnetism: no moments. No lower state came from starting with parallel or opposed spins.", "Band gap (BEEF-vdW): none, so it is a metal. The density of states at the Fermi level, averaged over about 0.1 eV, is 0.68 per eV per atom."]}, "run_times": {"this_calculation": ["VASP, BEEF-vdW single point, 8 runs (8 atoms): from 35 s (324 k-points, light settings) to 1.7 min (676 k-points) on 16 vCPUs, summing to 8.0 min.", "VASP, BEEF-vdW single point, 2 runs (16 atoms, 162 k-points, spin-polarised, light settings): 5.5 to 6.5 min each on 32 vCPUs (AMD EPYC).", "The learned potential PET-OMat, finite-difference Hessian to precondition DFT's relaxation, 2 runs (8 atoms): 9 s each on 4 vCPUs (Intel Xeon).", "VASP, BEEF-vdW relaxation, 2 runs (8 atoms): 2.1 min (300 k-points, 4 steps) and 4.8 min (676 k-points, 3 steps) on 16 vCPUs.", "VASP, BEEF-vdW single point with band energies (8 atoms, 676 k-points, bands at 124 k-points): 2.5 min on 16 vCPUs (AMD EPYC).", "Together these used 11 vCPU-hours."]}}